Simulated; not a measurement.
{"molecule": "FeI", "what": "How iron monoiodide ionises, takes up an electron and breaks into ions, in the gas", "formula": "FeI", "about": "Each species is calculated as one molecule in vacuum, in its lowest form found. Molecules are chosen to fill series, and some have never been made.", "series": ["The ions of MI, in the gas", "The ions of FeX, in the gas", "The ions of FeIₙ, in the gas", "The ions of FeI(CO)ₙ, in the gas", "Ions by the loss of I from MI, in the gas", "Ions by the loss of X from FeX, in the gas", "Ions by the loss of I from FeIₙ, in the gas", "Ions by the loss of I from FeI(CO)ₙ, in the gas"], "method": {"program": "PySCF 2.15.1, with density fitting. Our own code converges most of its orbitals, by direct minimisation, moves the atoms, and does some of its sums in a faster order.", "structures": "Relaxed in ωB97X-D3(BJ) and def2-TZVP (def2-SVP on C and H past 12 atoms), with core potentials beyond Kr, and with diffuse s and p functions for an anion. Differences of its forces gave the harmonic vibrations. Hirshfeld's charges and spins rest on spherical, spin-restricted Hartree–Fock atoms in their ground configurations, with fractional fillings.", "search": "A neutral's shapes, conformers and spins were searched with the learned potential OrbMol-v2, and then with DFT. Each ion was relaxed in its likely spins, first in def2-SVP, from the neutral's structure, from forms that the potential proposed and, with up to 8 atoms, from stretched and bent ones. It's the lowest form that any start reached, even if its bonds changed. Other isomers weren't searched for, and may lie lower.", "energies": "Differences of single points on those structures, with all electrons and scalar relativity (X2C), in x2c-TZVPPall with diffuse s, p and d functions (on H, x2c-TZVPall with a diffuse s). Each electronic state is the lowest found in ωB97X-D3(BJ), and the other methods start from it. Open shells are unrestricted, and so is a singlet where that was found to lower it. The main method is ωB97M-V, whose VV10 term is added after convergence, and B2GP-PLYP is a double hybrid. Each species has the spin that is lowest in ωB97M-V, unless all three other functionals put another lower. PBE0, and r²SCAN more so, tend to spread a hole or an extra electron too widely, which makes such ions too stable. An anion counts only if it holds its electron, in ωB97M-V and at its own structure, since the energy of one that doesn't depends on the basis.", "CCSD(T)": "On BHandHLYP's determinant of the same state, in x2c-QZVPPall with diffuse s to f functions (on H, x2c-TZVPPall with diffuse s and p). The empty orbitals are cut to the natural ones with fillings over about 10⁻⁴, and MP2 adds the rest. The valence is correlated, with the outer core of groups 1 to 12 and the filled d shell of groups 13 and 14. It isn't extrapolated to a complete basis.", "shared_terms": "Every method's value includes the same spin–orbit shift, from two-component X2C with Boettger's screening, in a split-valence basis, with 30% exact and 70% non-collinear Slater exchange, whose spin part is scaled where a transition metal's spin would otherwise change. In tests that scaling itself lowered a state by up to 0.14 eV (2% of an ionisation energy), and which states had it isn't recorded. The shift can also miss much of a degenerate level's lowering, which matters most in small radicals of heavy metals. Adiabatic values and thresholds are for 0 K, with the same unscaled zero-point energies. Vertical ones have none. An affinity is positive where the anion lies below the neutral.", "neutrals_whose_search_was_refined_in_PBE0-D3(BJ)_in_dft": ["FeI"]}, "checks_against_measurements": ["On 24 measured vertical ionisation energies of transition metals' compounds (d⁰ and d¹⁰ halides and oxides, metallocenes and two carbonyls), ωB97M-V is off by a mean of 0.22 eV (2.3%), which passes the limit of 5% that was set beforehand, as do its trends. It had no case like this one, so this counts as unchecked.", "On 23 measured adiabatic ionisation energies of transition metals' compounds (small oxides, carbonyls, Cp compounds and three monofluorides), ωB97M-V is off by a mean of 0.22 eV (2.9%), which passes the limit of 5% that was set beforehand, as do its trends. It had no case like this one, so this counts as unchecked.", "On 36 measured adiabatic electron affinities of transition metals' compounds (mostly oxides and carbonyls, with only two halides), ωB97M-V is off by a mean of 0.20 eV (9.8%), which passes the limit of 12% that was set beforehand, as do its trends. It had no case like this one, so this counts as unchecked.", "On 14 measured vertical detachment energies (two thirds of them of metal halides' closed-shell anions), ωB97M-V is off by a mean of 0.13 eV (2.7%), but that is too few to judge. It gave no value for 1 more. Its mean signed error is -2.0%, and its largest is 0.22 eV. Its differences between related molecules are 17% off, and 5 of the 5 that are clearly not zero have the right sign. The other methods' mean errors are PBE0-D3(BJ) 11.1% on 14, r²SCAN-D4 15.0% on 14, B2GP-PLYP-D3(BJ) 5.4% on 14, CCSD(T) 1.2% on 14.", "On 16 measured thresholds of dissociative ionisation (of halomethanes, three hydrides and three carbonyls), ωB97M-V is off by a mean of 0.25 eV (2.1%), which passes the limit of 3% that was set beforehand, as do its trends. It had no case like this one, so this counts as unchecked.", "Vertical affinities and the other thresholds have no check of their own."], "check_of_the_search": "120 of these molecules, of up to 25 atoms, were drawn at random and calculated again from other starts, with twice the search. Of 63 main-group ones, 59 kept their ionisation energies and adiabatic affinity within 0.05 eV (about 0.5% of an ionisation energy), and in 1 a value changed by over 0.2 eV or only one search found the ion. Of 57 with a transition metal, 54 kept their ionisation energies and adiabatic affinity within 0.05 eV (about 0.5% of an ionisation energy), and in none a value changed by over 0.2 eV or only one search found the ion.", "check_in_a_second_code": "Psi4 1.11 repeated ωB97M-V's single points for 56 small molecules drawn at random, from its own first guess and with no search for the electronic state. Of 99 adiabatic ionisation energies and affinities, 88 agree within 0.02 eV (about 0.2% of an ionisation energy, or 1% of an affinity), and 9 differ by over 0.1 eV. In 8 of those Psi4's total energies are the higher, as they would be if it stopped in a higher state. The median difference is 0.3 meV. ", "doubts": ["ωB97X-D3(BJ)'s bonds from iodine to heavy atoms are often 1 to 2% shorter than PBE0-D3(BJ)'s, and probably too short and stiff. We estimate that this lowers every method's vertical affinity and detachment energy by about 0.05 eV for each iodine, and by up to 0.3 eV (10 to 17%) in SnI4.", "Some of these results are doubtful; see the notes after them."], "ionisation": {"vertical_ionisation_energy": {"eV": {"ωB97M-V": 7.62, "PBE0-D3(BJ)": 7.69, "r²SCAN-D4": 7.68, "B2GP-PLYP-D3(BJ)": 7.72, "CCSD(T)": 7.76}, "agreement": "They agree on its sign, and span 0.14 eV (2% of ωB97M-V's).", "of_which_eV": {"spin–orbit": -0.05}}, "adiabatic_ionisation_energy": {"eV": {"ωB97M-V": 7.52, "PBE0-D3(BJ)": 7.61, "r²SCAN-D4": 7.57, "B2GP-PLYP-D3(BJ)": 7.66, "CCSD(T)": 7.68}, "agreement": "They agree on its sign, and span 0.16 eV (2% of ωB97M-V's).", "of_which_eV": {"zero-point": 0.0, "spin–orbit": -0.03}}, "the_ion's_relaxation_from_the_neutral's_structure_in_ωB97M-V_eV": -0.12, "the_orbital_that_is_emptied_in_ωB97M-V": {"percent_on": {"Fe 4s": 66, "I 5p": 20, "beyond the free atoms' filled and partly filled shells": 11}, "rms_radius_Å": 2.0, "without_that_electron_it_is_a": "quintet"}}, "attachment": {"vertical_electron_affinity": {"eV": {"ωB97M-V": 1.85, "PBE0-D3(BJ)": 1.62, "r²SCAN-D4": 1.79, "B2GP-PLYP-D3(BJ)": 1.51, "CCSD(T)": 1.71}, "agreement": "They agree on its sign, and span 0.34 eV (18% of ωB97M-V's).", "of_which_eV": {"spin–orbit": -0.01}}, "adiabatic_electron_affinity": {"eV": {"ωB97M-V": 1.91, "PBE0-D3(BJ)": 1.67, "r²SCAN-D4": 1.83, "B2GP-PLYP-D3(BJ)": 1.61, "CCSD(T)": 1.77}, "agreement": "They agree on its sign, and span 0.30 eV (16% of ωB97M-V's).", "of_which_eV": {"zero-point": 0.01, "spin–orbit": -0.01}}, "anion's_vertical_detachment_energy": {"eV": {"ωB97M-V": 1.94, "PBE0-D3(BJ)": 1.69, "r²SCAN-D4": 1.86, "B2GP-PLYP-D3(BJ)": 1.61, "CCSD(T)": 1.79}, "agreement": "They agree on its sign, and span 0.33 eV (17% of ωB97M-V's).", "of_which_eV": {"spin–orbit": -0.01}}, "the_ion's_relaxation_from_the_neutral's_structure_in_ωB97M-V_eV": -0.05, "the_extra_electron's_orbital_in_the_relaxed_anion_in_ωB97M-V": {"percent_on": {"Fe 4s": 62, "Fe 3d": 31}, "rms_radius_Å": 1.9, "without_that_electron_it_is_a": "sextet"}}, "breaking": {"a_threshold_is": "The least energy that an electron has to bring, for two parts at rest in their lowest forms. An ion can appear later than that, since no barrier or rate of breaking is calculated, and attachment happens only at the molecule's resonances, which aren't calculated either. A negative threshold means that the step gives out energy. To break a bond into neutrals or an ion pair, an electron usually has to excite the molecule first, which can take several eV more than the energy given. Only the breaks that are listed were calculated, and another, such as one within a ligand or the loss of H2 or HX, may need less.", "breaks": [{"parts": [{"species": "Fe", "name": "iron atom", "spins": {"Fe": "quintet", "Fe⁺": "sextet", "Fe⁻": "quartet"}, "in_ωB97M-V_eV": {"adiabatic ionisation energy": 8.07, "adiabatic electron affinity": 0.11}}, {"species": "I", "name": "iodine atom", "spins": {"I": "doublet", "I⁺": "triplet", "I⁻": "singlet"}, "in_ωB97M-V_eV": {"adiabatic ionisation energy": 10.32, "adiabatic electron affinity": 2.92}}], "thresholds": [{"bond dissociation energy at 0 K": "FeI → Fe + I", "eV": {"ωB97M-V": 1.94, "PBE0-D3(BJ)": 2.42, "r²SCAN-D4": 2.59, "B2GP-PLYP-D3(BJ)": 2.11, "CCSD(T)": 2.09}, "agreement": "They agree on its sign, and span 0.65 eV (34% of ωB97M-V's).", "of_which_eV": {"zero-point": -0.02, "spin–orbit": -0.29}}, {"dissociative ionisation": "e⁻ + FeI → Fe⁺ + I + 2 e⁻", "eV": {"ωB97M-V": 10.01, "PBE0-D3(BJ)": 10.08, "r²SCAN-D4": 10.32, "B2GP-PLYP-D3(BJ)": 9.91, "CCSD(T)": 9.97}, "agreement": "They agree on its sign, and span 0.41 eV (4% of ωB97M-V's).", "of_which_eV": {"zero-point": -0.02, "spin–orbit": -0.29}, "dissociation_energy_of_FeI⁺_into_these_in_ωB97M-V_eV": 2.49}, {"dissociative ionisation": "e⁻ + FeI → Fe + I⁺ + 2 e⁻", "eV": {"ωB97M-V": 12.26, "PBE0-D3(BJ)": 12.78, "r²SCAN-D4": 12.97, "B2GP-PLYP-D3(BJ)": 12.38, "CCSD(T)": 12.35}, "agreement": "They agree on its sign, and span 0.71 eV (6% of ωB97M-V's).", "of_which_eV": {"zero-point": -0.02, "spin–orbit": -0.5}, "dissociation_energy_of_FeI⁺_into_these_in_ωB97M-V_eV": 4.74}, {"dissociative attachment": "e⁻ + FeI → Fe⁻ + I", "eV": {"ωB97M-V": 1.83, "PBE0-D3(BJ)": 2.19, "r²SCAN-D4": 2.12, "B2GP-PLYP-D3(BJ)": 2.05, "CCSD(T)": 2.17}, "agreement": "They agree on its sign, and span 0.36 eV (20% of ωB97M-V's).", "of_which_eV": {"zero-point": -0.02, "spin–orbit": -0.29}, "dissociation_energy_of_FeI⁻_into_these_in_ωB97M-V_eV": 3.74}, {"dissociative attachment": "e⁻ + FeI → Fe + I⁻", "eV": {"ωB97M-V": -0.99, "PBE0-D3(BJ)": -0.55, "r²SCAN-D4": -0.42, "B2GP-PLYP-D3(BJ)": -0.8, "CCSD(T)": -0.85}, "agreement": "They agree on its sign, and span 0.57 eV (58% of ωB97M-V's).", "of_which_eV": {"zero-point": -0.02, "spin–orbit": 0.02}, "dissociation_energy_of_FeI⁻_into_these_in_ωB97M-V_eV": 0.92}, {"ion pair": "e⁻ + FeI → Fe⁺ + I⁻ + e⁻", "eV": {"ωB97M-V": 7.08, "PBE0-D3(BJ)": 7.11, "r²SCAN-D4": 7.32, "B2GP-PLYP-D3(BJ)": 7.0, "CCSD(T)": 7.03}, "agreement": "They agree on its sign, and span 0.32 eV (5% of ωB97M-V's).", "of_which_eV": {"zero-point": -0.02, "spin–orbit": 0.02}}]}], "notes": ["In ωB97M-V the lowest dissociative ionisation here is e⁻ + FeI → Fe⁺ + I + 2 e⁻, at 10.01 eV. It's the lowest in the other methods too.", "In ωB97M-V the lowest dissociative attachment here is e⁻ + FeI → Fe + I⁻, at -0.99 eV. It's the lowest in the other methods too."]}, "structures": [{"species": "FeI", "spin": "sextet", "⟨S²⟩_in_ωB97M-V": 8.76, "spins_relaxed": ["quartet", "sextet"], "electronic_energies_of_other_low_spins_over_this_one_eV": {"quartet": {"ωB97M-V": -0.26, "PBE0-D3(BJ)": 0.1, "r²SCAN-D4": 0.03, "B2GP-PLYP-D3(BJ)": 0.36}}, "in_ωB97X-D3(BJ)": {"parts": [{"part": "Fe", "count": 1, "Hirshfeld_charge_e": 0.26, "Hirshfeld_spin": 4.75}, {"part": "I", "count": 1, "distances_Å": {"Fe–I": 2.521}, "Hirshfeld_charge_e": -0.26, "Hirshfeld_spin": 0.25}], "zero_point_energy_eV": 0.016, "harmonic_wavenumbers_cm⁻¹": "258", "atoms_Å": "Fe 0.000 0.000 0.000; I -2.445 -0.273 -0.549"}}, {"species": "FeI⁺", "spin": "quintet", "⟨S²⟩_in_ωB97M-V": 6.01, "spins_relaxed": ["singlet", "triplet", "quintet", "septet"], "starts_relaxed": {"by DFT": 7}, "in_ωB97X-D3(BJ)": {"parts": [{"part": "Fe", "count": 1, "Hirshfeld_charge_e": 0.86, "Hirshfeld_spin": 3.67}, {"part": "I", "count": 1, "distances_Å": {"Fe–I": 2.365}, "Hirshfeld_charge_e": 0.14, "Hirshfeld_spin": 0.33}], "zero_point_energy_eV": 0.02, "harmonic_wavenumbers_cm⁻¹": "329", "atoms_Å": "Fe 0.000 0.000 0.000; I -2.296 -0.221 -0.521"}}, {"species": "FeI⁻", "spin": "quintet", "⟨S²⟩_in_ωB97M-V": 6.02, "spins_relaxed": ["singlet", "triplet", "quintet", "septet"], "starts_relaxed": {"by DFT": 7}, "in_ωB97X-D3(BJ)": {"parts": [{"part": "Fe", "count": 1, "Hirshfeld_charge_e": -0.49, "Hirshfeld_spin": 3.89}, {"part": "I", "count": 1, "distances_Å": {"Fe–I": 2.624}, "Hirshfeld_charge_e": -0.51, "Hirshfeld_spin": 0.11}], "zero_point_energy_eV": 0.011, "harmonic_wavenumbers_cm⁻¹": "177", "atoms_Å": "Fe 0.000 0.000 0.000; I -2.548 -0.246 -0.578"}}], "notes_on_the_results": {"doubts": ["The spin–orbit shift, which is only rough for a transition metal's ions, is 0.50 eV for e⁻ + FeI → Fe + I⁺ + 2 e⁻ (and over 0.1 eV for 3 more thresholds).", "The methods disagree on the spin of FeI: the quartet is lower in ωB97M-V, by up to 0.26 eV. The relaxed FeI is taken as the sextet in every method.", "The methods disagree on the spin of Fe⁺: the quartet is lower in ωB97M-V, by up to 0.13 eV. The relaxed Fe⁺ is taken as the sextet in every method."]}, "run_times": ["ωB97X-D3(BJ) relaxations of a neutral species, with its vibrations, and its single points in four functionals and with spin–orbit coupling, and its ions at that structure, its Hartree–Fock orbitals and its dipole in small fields, in PySCF, 3 runs (1 to 2 atoms): 43 to 442 s each on 4 vCPUs (AMD EPYC).", "CCSD(T) in a quadruple-zeta basis, in PySCF, 3 runs (2 atoms): 96 to 325 s each on 8 vCPUs (AMD EPYC).", "ωB97X-D3(BJ) relaxations of a cation, with its vibrations, and its single points in four functionals and with spin–orbit coupling, in PySCF, 3 runs (1 to 2 atoms): 60 to 186 s each on 4 vCPUs (AMD EPYC).", "ωB97X-D3(BJ) relaxations of an anion, with its vibrations, and its single points in four functionals and with spin–orbit coupling, in PySCF, 3 runs (1 to 2 atoms): 39 to 252 s each on 4 vCPUs (AMD EPYC).", "CCSD(T) in a quadruple-zeta basis, in PySCF, 6 runs (1 atoms): 11 to 45 s each on 4 vCPUs (AMD EPYC)."]}